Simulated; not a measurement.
{"formula": "Y3HfGa12", "space_group": "P4/mmm", "property": "orbital make-up of the electronic states", "method": {"name": "r²SCAN, with Löwdin's projections of the states", "program": "our DFT code", "known_error": "In our tests on 61 crystals, our DFT code and VASP agreed within 0.05 eV on a centre and 1 point on a share nine times in ten, but another choice of orbitals often changes a share by 10 to 60% of itself, and typically moves a centre by 0.1 eV, or by 0.3 for an early metal's d and 0.7 for a metal's p."}, "notes": ["Our DFT code projects the states on free atoms' orbitals, made orthogonal by Löwdin's method, and our own script averages over energy, so counts and shares are approximate.", "A shell's centre is the mean energy of the middle 80% of its filled states, over all its element's atoms, and its marks are the means around their 10% and 90% points. Its count includes its share of the bonds, so a formally empty shell has one too.", "Energies are from the Fermi level, and states are counted down to −17 eV. A shell may have gaps between its marks, so its centre is a mean and needn't be a level. Weight in a distant band can pull a mark far out, and the centre too.", "Densities of states are of both spins, and are converged to about 5%, except beside narrow peaks and in dips. Those at the Fermi level are averaged over about 0.1 eV, so beside a steep edge they take in its tail.", "The rest of the states lies in shells that aren't named, such as most elements' outer s, or in no orbital, as between the atoms. Most metals' empty p shells aren't projected on, so their neighbours' counts and shares take in part of that weight.", "The d shell of Y is wide enough to take in part of the neighbours' states, so its weight in the filled states and at the Fermi level can be too high.", "These states are calculated without spin–orbit coupling, which would split Hf 5d."], "values": {"filled_shells": {"Y 4d": {"electrons_per_atom": 2.5, "centre_eV": -2.73, "lower_mark_eV": -6.8, "upper_mark_eV": -0.5}, "Hf 5d": {"electrons_per_atom": 3.2, "centre_eV": -2.86, "lower_mark_eV": -6.8, "upper_mark_eV": -0.6}, "Ga 4s": {"electrons_per_atom": 1.1, "centre_eV": -6.21, "lower_mark_eV": -9.5, "upper_mark_eV": -2.1}, "Ga 4p": {"electrons_per_atom": 1.9, "centre_eV": -3.5, "lower_mark_eV": -8.2, "upper_mark_eV": -0.8}}, "states_at_the_fermi_level_per_eV_per_atom": 0.36, "mean_states_per_eV_per_atom_in_ranges_from_the_fermi_level": {"−1.5 to 0 eV": 0.37, "−0.3 to 0 eV": 0.41, "0 to 0.3 eV": 0.29, "0 to 1.5 eV": 0.37}, "shares_at_the_fermi_level_percent": {"Ga 4p": 47, "Y 4d": 21, "Ga 4s": 19, "Hf 5d": 9, "the rest": 4}, "states_at_the_fermi_level_per_eV_per_atom_of_its_element": {"Y 4d": 0.4, "Hf 5d": 0.54, "Ga 4s": 0.094, "Ga 4p": 0.23}}, "structure": {"cell": {"a": 4.2, "c": 16.803}, "sites": [["Y", "1a", 0, 0, 0], ["Y", "2g", 0, 0, 0.2565], ["Hf", "1b", 0, 0, 0.5], ["Ga", "1c", 0.5, 0.5, 0], ["Ga", "1d", 0.5, 0.5, 0.5], ["Ga", "2h", 0.5, 0.5, 0.2512], ["Ga", "4i", 0, 0.5, 0.1277], ["Ga", "4i", 0, 0.5, 0.3823]], "relaxed_in": "r²SCAN", "starting_structure": "a calculated one from the Alexandria database"}, "ground_state": {"method": "r²SCAN", "program": "our DFT code", "energy_above_hull_meV_per_atom": 48, "magnetic_order": "none"}, "notes_on_the_results": {"notes": ["Within 1.5 eV of the Fermi level the density of states, per eV and atom and averaged over about 0.1 eV, is highest (0.54) at the lower end of that range. Within 1.5 eV of the Fermi level it is lowest (0.29) at +0.15 eV."]}, "run_times": {"this_property": ["Our DFT code, r²SCAN single point with density of states (16 atoms, 243 k-points, 1,024-point k-mesh for the density of states): 34 s on 16 vCPUs (AMD EPYC)."]}}